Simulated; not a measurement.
{"formula": "K4ZnAs2", "space_group": "R-3m", "property": "band gap under pressure", "method": {"name": "r²SCAN+rVV10, from cells of slightly less and more volume with the shape and atoms relaxed, at 0 K", "program": "dft", "known_error": "In our tests of r²SCAN on nine mostly stiff crystals without moments, the gap's dE/d ln V was on average 1.0 eV from the measured one and its dE/dP 7 meV per GPa, though a soft crystal's error per GPa can be many times that."}, "notes": ["The remaining notes are on the crystal's structure and ground state.", "The gap in r²SCAN+rVV10 is typically 20 to 30% too narrow, by our tests."], "structure": {"cell": {"a": 5.69, "c": 26.706}, "sites": [["K", "6c", 0, 0, 0.2085], ["K", "6c", 0, 0, 0.3829], ["Zn", "3a", 0, 0, 0], ["As", "6c", 0, 0, 0.0854]], "relaxed_in": "r²SCAN+rVV10", "starting_structure": "a measured one from the Crystallography Open Database"}, "values": {"gap_slope_with_pressure_meV_per_GPa": 128, "gap_slope_with_log_volume_eV": -2.27, "least_direct_gap_slope_with_log_volume_eV": -2.43, "hydrostatic_bulk_modulus_GPa": 17.7}, "ground_state": {"method": "r²SCAN+rVV10", "program": "dft", "energy_above_hull_meV_per_atom": 0, "band_gap_eV": 1.11, "magnetic_order": "none"}, "notes_on_the_results": {"notes": ["With 2% less and more volume (steps of 0.02 in ln V), and the shape and atoms relaxed, the pressure changes by +0.37 and −0.34 GPa, which is a bulk modulus of 17.7 GPa. Each 1% of volume changes a by 0.36% and c by 0.27%.", "The r²SCAN+rVV10 gap changes by +46 meV when squeezed and by −45 meV when stretched, so dE/d ln V is −2.27 eV and dE/dP is 128.2 meV per GPa.", "The least direct gap changes by +49 meV when squeezed and by −48 meV when stretched, so its dE/d ln V is −2.43 eV and its dE/dP is 137.7 meV per GPa."]}, "run_times": {"this_property": ["r²SCAN+rVV10 relaxation in a fixed cell, 5 runs (7 atoms, 196 k-points): from 6 s (1 step) to 14 s (4 steps) on 16 vCPUs (AMD EPYC), summing to 50 s.", "r²SCAN+rVV10 single point with band energies, 3 runs (7 atoms, bands at 27 k-points): from 7 s (32 k-points) to 14 s (49 k-points) on 4 vCPUs (AMD EPYC), summing to 34 s.", "Together these used 16 vCPU-minutes."]}}